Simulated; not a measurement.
{"material": "amorphous La₅₀Hf₂₀Y₁₆Ta₁₄ oxide", "nominal_atomic_percent": {"Hf": 7.3, "La": 18.25, "O": 63.5, "Ta": 5.11, "Y": 5.84}, "how_its_cells_were_made": "The learned potential PET-MAD-S 1.6 cooled 6 melts of about 99 atoms (starting temperature 3400 to 4400 K) at 74 to 250 K/ps, with its pressure corrected to DFT's, to 45% of their starting temperature, and then to 300 K in a few ps. VASP, in r²SCAN+rVV10 without spin, then relaxed each glass's atoms and volume at 0 K. Springs kept the hot anions from pairing. So fast a quench leaves more disorder than a real glass has, and the composition may really crystallise or unmix.", "cells": 6, "density": {"method": "The volume that VASP's r²SCAN+rVV10 gave after the learned potential's quench.", "known_error": "It was 4% from the measured density (root mean square) in 45 oxide glasses and dense films.", "g_per_cm3": 7.0}, "thermal_conductivity": {"method": "Calculated by the harmonic theory of Allen and Feldman, in r²SCAN+rVV10 without spin, by our plane-wave PAW DFT code. That relaxed each cell's atoms again at its volume, to 0.003 eV/Å, and found its force constants by perturbation theory, at 500 eV and Γ. They were interpolated to 4×4×4 wavevectors, with the long-ranged forces of the Born charges. A mode's diffusivity sums its couplings to the others by the heat flux, and we gave that sum's delta function a Gaussian's standard deviation of 0.89 to 0.98 meV, which is four spacings of the lower half of the modes. The modes have Bose–Einstein statistics, and the structure is frozen at every temperature. Anharmonicity, the long free paths of sound waves, any electrons' heat and a film's interfaces are left out.", "known_error": "It usually reads low, and it failed its check on films. For about 55 bulk oxide glasses at room temperature, it gave a median 0.8 of the measured value, and 0.65 to 1.1 for eight in ten. About a quarter of those were measured as diffusivities, which we multiplied by our own heat capacities. For 19 oxide and nitride films the median was 0.8 too, but that range was 0.5 to 1.6, and it predicted the changes between one laboratory's films no better than assuming none. In–Zn and In–Ga–Zn oxides read 0.45 to 0.75, and no oxide of Hf or Zr could be checked. Other temperatures are nearly unchecked, and the cold values can be much lower still, as Si₃N₄'s was at 100 K.", "numerical_tests": "In tests on three to fourteen oxide cells each, other k-points, a higher cutoff or HSE06 moved the value at 300 K by under 2%. Twice the atoms moved Al₂O₃'s by 2%, and SiO₂'s by −1 ± 8%. VASP's force constants, with our own sum, agreed within 3% in two cells.", "cautions": ["Some of these results are doubtful; see the notes after them."], "at_300_k_w_per_m_k": 0.746, "its_standard_error_over_the_cells": 0.01, "by_cell_at_300_k_w_per_m_k": {"1": 0.711, "2": 0.751, "3": 0.729, "4": 0.734, "5": 0.779, "6": 0.774}, "thermal_diffusivity_at_300_k_mm2_per_s": 0.333, "by_temperature_w_per_m_k": {"100 K": 0.414, "150 K": 0.547, "200 K": 0.64, "250 K": 0.703, "300 K": 0.746, "400 K": 0.798, "500 K": 0.826, "600 K": 0.842}, "notes_on_the_results": {"cautions": ["In cell 2, the Bragg reflections are near or over our limit for a glass, so there may be some crystalline order.", "In cells 5 and 6, some interpolated modes away from Γ are imaginary, and are left out."]}}, "minimum_thermal_conductivity": {"method": "Cahill and Pohl's formula, for comparison, with the speeds of sound from Voigt's averages of VASP's r²SCAN+rVV10 elastic constants. For those a learned potential proposed how the ions follow a strain.", "known_error": "For about 75 oxides and nitrides, the value at 300 K was a median 1.0 times the measured one, and 0.7 to 1.6 for eight in ten. Such cells' Young's moduli average about a fifth under the measured ones, so the speeds are probably a tenth low.", "longitudinal_and_transverse_speeds_km_per_s": [4.56, 2.3], "at_300_k_w_per_m_k": 0.77, "at_high_temperature_w_per_m_k": 0.84}, "thermodynamics": {"method": "Our harmonic sums over the same r²SCAN+rVV10 modes of our DFT code, at constant volume.", "known_error": "They weren't checked against measurements. They leave out anharmonicity, expansion, the glass transition and the configurational entropy.", "heat_capacity_j_per_g_k": {"100 K": 0.153, "150 K": 0.218, "200 K": 0.265, "250 K": 0.298, "300 K": 0.32, "400 K": 0.348, "500 K": 0.364, "600 K": 0.373}, "vibrational_entropy_at_300_k_j_per_k_and_mole_of_atoms": 23.7, "zero_point_energy_mev_per_atom": 57.6}, "vibrations": {"method": "Our sums over the same harmonic r²SCAN+rVV10 modes and Allen–Feldman diffusivities of our DFT code, with the cells pooled. A participation ratio is 1 where all atoms share a mode's energy equally.", "known_error": "They weren't checked against measurements. In four cells of various glasses, VASP's wavenumbers agreed within about 5 cm⁻¹ (root mean square). So small a cell describes the lowest band poorly, and overstates a localised mode's participation ratio.", "columns": ["per cent of the modes", "their mean diffusivity in mm²/s", "per cent of the conductivity at 300 K", "their mean participation ratio at Γ", "per cent of the infrared intensity at Γ, by the Born charges of every cell"], "by_wavenumber_per_cm": {"0 to 50": [2.9, 0.724, 7.8, 0.2, 0.4], "50 to 100": [10.9, 0.47, 18.7, 0.26, 1.8], "100 to 150": [11.7, 0.385, 16.3, 0.3, 3.6], "150 to 200": [10.4, 0.304, 11.1, 0.37, 6.2], "200 to 250": [9.4, 0.243, 7.7, 0.38, 10.2], "250 to 300": [8.4, 0.263, 7.1, 0.35, 17.1], "300 to 350": [8.2, 0.289, 7.2, 0.34, 18.6], "350 to 400": [7.7, 0.29, 6.4, 0.33, 11.7], "400 to 450": [6.4, 0.269, 4.6, 0.29, 7.1], "450 to 500": [5.5, 0.308, 4.2, 0.28, 6.3], "500 to 550": [5.2, 0.315, 3.7, 0.26, 5.9], "550 to 600": [4.0, 0.284, 2.3, 0.22, 3.7], "600 to 650": [3.2, 0.268, 1.6, 0.2, 2.8], "650 to 700": [2.4, 0.239, 0.9, 0.15, 2.1], "700 to 750": [1.7, 0.108, 0.3, 0.08, 1.2], "750 to 800": [1.2, 0.046, 0.1, 0.07, 0.6], "800 to 850": [0.6, 0.022, 0.0, 0.05, 0.4], "850 to 900": [0.2, 0.008, 0.0, 0.03, 0.2]}}, "dielectric_response": {"method": "Perturbation theory in r²SCAN+rVV10 by our DFT code, on a shifted 2×2×2 mesh, with the ions' part from the harmonic modes at Γ. One soft mode can dominate that part in a cell, so these are medians over every cell.", "known_error": "These weren't themselves checked against measurements. In 356 oxide cells both constants were a median 2% above those of a method in VASP, whose static constant erred by about 25% against measured oxides. That one was 1.6 to 1.8 times too high for five of nine films with much La or Zr, and only 0.4 to 0.6 of the four highest measured constants, those of Nb₂O₅, SrTa₂O₆, LaLuO₃ and a bismuth borate.", "electronic_dielectric_constant": 4.22, "static_dielectric_constant": 25.1, "mean_born_charges_e": {"Hf": 4.76, "La": 4.16, "O": -2.53, "Ta": 5.48, "Y": 3.8}}, "notes_on_the_results": {"remarks": ["1 of the 6 melts showed Bragg peaks at first, and ended amorphous only when cooled again, faster."]}, "run_times": ["r²SCAN+rVV10 relaxation, perturbation theory with a field and Allen–Feldman sums in our DFT code, 6 runs (96 to 101 atoms): 632 to 778 s each on 16 vCPUs (AMD EPYC)."]}